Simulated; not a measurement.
{"series": "Adatoms on monolayer WSe₂ under 2% biaxial tension", "what_changes": "what is put in", "about": "These values are gathered from the members' own records, and the series may have further members that aren't given here. A pair of members is compared in the methods that have both. The methods disagree on it if two put it in opposite orders, each by more than any stated margin, and it's otherwise too close to tell if one is within that margin. Signs are counted likewise. A percentage is null where the mean size is within the margin. Agreement between methods doesn't show that they're right.", "quantities": [{"quantity": "the neutral defect's formation energy, with every element from its own phase, in eV", "methods_and_checks": ["Plane-wave DFT, of single defects or pairs in free-standing monolayers, in cells of 72 to 252 sites at Γ, with no spin–orbit coupling. Each charge's lowest shape and spin was searched for, and charged cells are corrected to a lone defect. HSE06, r²SCAN+rVV10 and rev-vdW-DF2 are relaxed on their own lattices. The screened hybrid, whose exact exchange follows the sheet's screening, is a single point on HSE06's structure. X_Y is X on a site of Y, v a vacancy, ad an adatom and i an interstitial. The levels missed their lab check, by about 15% of the gap against 12 that were measured on substrates, and ordered those no better than chance. HSE06's type of doping was right in 24 of 26 cases. No formation energy was checked against a measurement."], "members": [{"member": "H_ad", "note": "At the charge 0 the same atoms were 0.7 eV lower as another defect, in HSE06, which isn't counted.", "HSE06": 1.97, "r²SCAN+rVV10": 1.93, "rev-vdW-DF2": 1.93}, {"member": "C_ad", "note": "At the charge 0 the same atoms were 2.6 eV lower as another defect, in HSE06, which isn't counted.", "HSE06": 5.9}, {"member": "O_ad", "note": "At the charge 0 the same atoms were 0.8 eV lower as another defect, in HSE06, which isn't counted.", "HSE06": 0.62, "r²SCAN+rVV10": 0.39, "rev-vdW-DF2": 0.32}, {"member": "F_ad", "HSE06": -0.43, "r²SCAN+rVV10": -0.69, "rev-vdW-DF2": -0.74}, {"member": "Na_ad", "note": "A carrier spreads over the cell, so this value depends on the cell's size. In r²SCAN+rVV10 it moves by +0.28 eV from Γ to the zone's boundary.", "HSE06": 0.17, "r²SCAN+rVV10": -0.1, "rev-vdW-DF2": 0.07}, {"member": "Al_ad", "note": "A carrier spreads over the cell, so this value depends on the cell's size. In r²SCAN+rVV10 it moves by +0.27 eV from Γ to the zone's boundary.", "HSE06": 2.38, "r²SCAN+rVV10": 2.4, "rev-vdW-DF2": 2.05}, {"member": "Cl_ad", "HSE06": 0.61, "r²SCAN+rVV10": 0.31, "rev-vdW-DF2": 0.27}, {"member": "K_ad", "note": "A carrier spreads over the cell, so this value depends on the cell's size. In r²SCAN+rVV10 it moves by +0.29 eV from Γ to the zone's boundary.", "HSE06": -0.43, "r²SCAN+rVV10": -0.76, "rev-vdW-DF2": -0.54}, {"member": "Ti_ad", "note": "A carrier spreads over the cell, so this value depends on the cell's size. In r²SCAN+rVV10 it moves by +0.22 eV from Γ to the zone's boundary. At the charge 0 the same atoms were 0.8 eV lower as another defect, in HSE06, which isn't counted. ", "HSE06": 2.99, "r²SCAN+rVV10": 3.23, "rev-vdW-DF2": 3.65}, {"member": "Ni_ad", "note": "Its reservoir is a metal that HSE06 suits poorly. At the charge 0 the same atoms were 0.3 eV lower as another defect, in r²SCAN+rVV10, which isn't counted.", "HSE06": 1.92, "r²SCAN+rVV10": 2.15, "rev-vdW-DF2": 1.98}, {"member": "Cu_ad", "HSE06": 2.45, "r²SCAN+rVV10": 2.74, "rev-vdW-DF2": 2.53}, {"member": "Se_ad", "HSE06": 1.4, "r²SCAN+rVV10": 1.41, "rev-vdW-DF2": 1.41}, {"member": "Pd_ad", "note": "Its reservoir is a metal that HSE06 suits poorly.", "HSE06": 1.46, "r²SCAN+rVV10": 2.02, "rev-vdW-DF2": 1.91}, {"member": "In_ad", "note": "A carrier spreads over the cell, so this value depends on the cell's size. In r²SCAN+rVV10 it moves by +0.26 eV from Γ to the zone's boundary.", "HSE06": 1.5, "r²SCAN+rVV10": 1.44, "rev-vdW-DF2": 1.31}, {"member": "Sb_ad", "note": "At the charge 0, r²SCAN+rVV10 has another shape or spin than HSE06, and rev-vdW-DF2 starts from that.", "HSE06": 2.45, "r²SCAN+rVV10": 2.54, "rev-vdW-DF2": 2.62}, {"member": "Hf_ad", "note": "In HSE06 the neutral adatom has moved one of the sheet's atoms 2.0 Å off its site, so this isn't a plain adatom's value.", "HSE06": 2.58, "r²SCAN+rVV10": 2.56, "rev-vdW-DF2": 2.49}, {"member": "W_ad", "note": "At the charge 0 the same atoms were 1.9 eV lower as another defect, in HSE06, which isn't counted.", "HSE06": 6.0, "r²SCAN+rVV10": 5.93, "rev-vdW-DF2": 5.62}, {"member": "Pt_ad", "note": "Its reservoir is a metal that HSE06 suits poorly.", "HSE06": 2.74, "r²SCAN+rVV10": 3.23, "rev-vdW-DF2": 3.03}, {"member": "Au_ad", "HSE06": 2.49, "r²SCAN+rVV10": 2.86, "rev-vdW-DF2": 2.49}, {"member": "Bi_ad", "HSE06": 2.24, "r²SCAN+rVV10": 2.25, "rev-vdW-DF2": 2.44}], "agreement": {"margin": 0.1, "all methods": {"on_each_member's_sign": {"agree": 18, "disagree": 0, "too_close_to_tell": 1}, "on_each_pair's_order": {"agree": 148, "disagree": 4, "too_close_to_tell": 19}}, "r²SCAN+rVV10 against HSE06": {"on_each_member's_sign": {"agree": 18, "disagree": 0, "too_close_to_tell": 1}, "on_each_pair's_order": {"agree": 154, "disagree": 1, "too_close_to_tell": 16}, "mean_difference": 0.0384, "mean_absolute_difference_as_percent_of_the_mean_size": 10.6, "mean_absolute_difference_in_changes_between_members_as_percent_of_their_mean_size": 19.6}, "rev-vdW-DF2 against HSE06": {"on_each_member's_sign": {"agree": 18, "disagree": 0, "too_close_to_tell": 1}, "on_each_pair's_order": {"agree": 150, "disagree": 2, "too_close_to_tell": 19}, "mean_difference": -0.0142, "mean_absolute_difference_as_percent_of_the_mean_size": 11.2, "mean_absolute_difference_in_changes_between_members_as_percent_of_their_mean_size": 20.5}}}, {"quantity": "the (+1/0) level, in eV above the middle of each method's own gap", "methods_and_checks": ["Plane-wave DFT, of single defects or pairs in free-standing monolayers, in cells of 72 to 252 sites at Γ, with no spin–orbit coupling. Each charge's lowest shape and spin was searched for, and charged cells are corrected to a lone defect. HSE06, r²SCAN+rVV10 and rev-vdW-DF2 are relaxed on their own lattices. The screened hybrid, whose exact exchange follows the sheet's screening, is a single point on HSE06's structure. X_Y is X on a site of Y, v a vacancy, ad an adatom and i an interstitial. The levels missed their lab check, by about 15% of the gap against 12 that were measured on substrates, and ordered those no better than chance. HSE06's type of doping was right in 24 of 26 cases. No formation energy was checked against a measurement."], "members": [{"member": "H_ad", "note": "HSE06's gap is 1.79 eV. At the charge +1 the same atoms were 0.8 eV lower as another defect, in r²SCAN+rVV10's rough search, which isn't counted. At the charge 0 the same atoms were 0.7 eV lower as another defect, in HSE06, which isn't counted.", "HSE06": 0.12, "screened hybrid": 0.1, "r²SCAN+rVV10": 0.11, "rev-vdW-DF2": 0.12}, {"member": "C_ad", "note": "HSE06's gap is 1.79 eV. At the charge +1 the same atoms were 2.1 eV lower as another defect, in HSE06, which isn't counted. At the charge 0 the same atoms were 2.6 eV lower as another defect, in HSE06, which isn't counted."}, {"member": "O_ad", "note": "No such level was found in or near the gap."}, {"member": "F_ad", "note": "HSE06's gap is 1.79 eV.", "HSE06": -0.55, "screened hybrid": -0.62, "r²SCAN+rVV10": -0.6, "rev-vdW-DF2": -0.67}, {"member": "Na_ad", "note": "HSE06's gap is 1.79 eV. A carrier spreads over the cell, so this is a shallow, band-like level whose depth is mostly set by the cell's size, above all in the screened hybrid. In r²SCAN+rVV10 it moves by +0.28 eV from Γ to the zone's boundary.", "screened hybrid": 0.46, "r²SCAN+rVV10": 0.37, "rev-vdW-DF2": 0.34}, {"member": "Al_ad", "note": "HSE06's gap is 1.79 eV. A carrier spreads over the cell, so this is a shallow, band-like level whose depth is mostly set by the cell's size, above all in the screened hybrid. In r²SCAN+rVV10 it moves by +0.26 eV from Γ to the zone's boundary.", "HSE06": 0.42, "screened hybrid": 0.41, "r²SCAN+rVV10": 0.32, "rev-vdW-DF2": 0.3}, {"member": "Cl_ad", "note": "HSE06's gap is 1.79 eV.", "HSE06": -0.85, "screened hybrid": -0.88, "r²SCAN+rVV10": -0.84, "rev-vdW-DF2": -0.88}, {"member": "K_ad", "note": "HSE06's gap is 1.79 eV. A carrier spreads over the cell, so this is a shallow, band-like level whose depth is mostly set by the cell's size, above all in the screened hybrid. In r²SCAN+rVV10 it moves by +0.29 eV from Γ to the zone's boundary.", "HSE06": 0.49, "r²SCAN+rVV10": 0.38, "rev-vdW-DF2": 0.36}, {"member": "Ti_ad", "note": "HSE06's gap is 1.79 eV. A carrier spreads over the cell, so this is a shallow, band-like level whose depth is mostly set by the cell's size, above all in the screened hybrid. In r²SCAN+rVV10 it moves by +0.21 eV from Γ to the zone's boundary. At the charge 0 the same atoms were 0.8 eV lower as another defect, in HSE06, which isn't counted. ", "HSE06": 0.42, "screened hybrid": 0.43, "r²SCAN+rVV10": 0.33, "rev-vdW-DF2": 0.26}, {"member": "Ni_ad", "note": "HSE06's gap is 1.79 eV. At the charge 0 the same atoms were 0.3 eV lower as another defect, in r²SCAN+rVV10, which isn't counted.", "HSE06": -0.2, "screened hybrid": -0.67, "r²SCAN+rVV10": -0.82, "rev-vdW-DF2": -0.97}, {"member": "Cu_ad", "note": "HSE06's gap is 1.79 eV.", "HSE06": 0.38, "screened hybrid": 0.32, "r²SCAN+rVV10": 0.28, "rev-vdW-DF2": 0.12}, {"member": "Se_ad", "note": "No such level was found in or near the gap."}, {"member": "Pd_ad", "note": "HSE06's gap is 1.79 eV.", "HSE06": -1.1, "screened hybrid": -1.07, "r²SCAN+rVV10": -1.0}, {"member": "In_ad", "note": "HSE06's gap is 1.79 eV. A carrier spreads over the cell, so this is a shallow, band-like level whose depth is mostly set by the cell's size, above all in the screened hybrid. In r²SCAN+rVV10 it moves by +0.26 eV from Γ to the zone's boundary.", "HSE06": 0.44, "screened hybrid": 0.42, "r²SCAN+rVV10": 0.34, "rev-vdW-DF2": 0.32}, {"member": "Sb_ad", "note": "HSE06's gap is 1.79 eV. At the charge 0, r²SCAN+rVV10 has another shape or spin than HSE06, and rev-vdW-DF2 starts from that.", "HSE06": -0.63, "screened hybrid": -0.6, "r²SCAN+rVV10": -0.52, "rev-vdW-DF2": -0.51}, {"member": "Hf_ad", "note": "No such level was found in or near the gap."}, {"member": "W_ad", "note": "HSE06's gap is 1.79 eV. At the charge +1 the same atoms were 1.4 eV lower as another defect, in HSE06, which isn't counted. At the charge 0 the same atoms were 1.9 eV lower as another defect, in HSE06, which isn't counted.", "HSE06": -0.49, "screened hybrid": -0.46, "r²SCAN+rVV10": -0.48, "rev-vdW-DF2": -0.52}, {"member": "Pt_ad", "note": "HSE06's gap is 1.79 eV.", "HSE06": -1.08, "screened hybrid": -1.06, "r²SCAN+rVV10": -0.99}, {"member": "Au_ad", "note": "HSE06's gap is 1.79 eV. At the charge +1, r²SCAN+rVV10 has another shape or spin than HSE06, and rev-vdW-DF2 starts from that.", "HSE06": -0.64, "screened hybrid": -0.68, "r²SCAN+rVV10": -0.64, "rev-vdW-DF2": -0.69}, {"member": "Bi_ad", "note": "HSE06's gap is 1.79 eV.", "HSE06": -0.62, "screened hybrid": -0.63, "r²SCAN+rVV10": -0.56, "rev-vdW-DF2": -0.51}]}, {"quantity": "the (0/-1) level, in eV above the middle of each method's own gap", "methods_and_checks": ["Plane-wave DFT, of single defects or pairs in free-standing monolayers, in cells of 72 to 252 sites at Γ, with no spin–orbit coupling. Each charge's lowest shape and spin was searched for, and charged cells are corrected to a lone defect. HSE06, r²SCAN+rVV10 and rev-vdW-DF2 are relaxed on their own lattices. The screened hybrid, whose exact exchange follows the sheet's screening, is a single point on HSE06's structure. X_Y is X on a site of Y, v a vacancy, ad an adatom and i an interstitial. The levels missed their lab check, by about 15% of the gap against 12 that were measured on substrates, and ordered those no better than chance. HSE06's type of doping was right in 24 of 26 cases. No formation energy was checked against a measurement."], "members": [{"member": "H_ad", "note": "HSE06's gap is 1.79 eV. At the charge 0 the same atoms were 0.7 eV lower as another defect, in HSE06, which isn't counted. At the charge -1 the same atoms were 0.4 eV lower as another defect, in r²SCAN+rVV10's rough search, which isn't counted.", "HSE06": 0.87, "screened hybrid": 0.88, "r²SCAN+rVV10": 0.84, "rev-vdW-DF2": 0.66}, {"member": "C_ad", "note": "No such level was found in or near the gap."}, {"member": "O_ad", "note": "No such level was found in or near the gap."}, {"member": "F_ad", "note": "HSE06's gap is 1.79 eV.", "HSE06": -0.09, "screened hybrid": -0.09, "r²SCAN+rVV10": -0.09, "rev-vdW-DF2": -0.19}, {"member": "Na_ad", "note": "No such level was found in or near the gap."}, {"member": "Al_ad", "note": "No such level was found in or near the gap."}, {"member": "Cl_ad", "note": "HSE06's gap is 1.79 eV.", "HSE06": -0.02, "screened hybrid": -0.02, "r²SCAN+rVV10": -0.03, "rev-vdW-DF2": -0.11}, {"member": "K_ad", "note": "No such level was found in or near the gap."}, {"member": "Ti_ad", "note": "HSE06's gap is 1.79 eV. A carrier spreads over the cell at one of the two charges, so this value depends on the cell's size. In r²SCAN+rVV10 it moves by -0.15 eV from Γ to the zone's boundary. At the charge -1 the carrier is lower when spread over the cell in HSE06, where a higher state that holds it is counted. At the charge 0 the same atoms were 0.8 eV lower as another defect, in HSE06, which isn't counted. At the charge -1 the same atoms were 0.5 eV lower as another defect, in r²SCAN+rVV10's rough search, which isn't counted. ", "HSE06": 1.34, "screened hybrid": 1.23, "r²SCAN+rVV10": 1.08, "rev-vdW-DF2": 0.62}, {"member": "Ni_ad", "note": "No such level was found in or near the gap."}, {"member": "Cu_ad", "note": "No such level was found in or near the gap."}, {"member": "Se_ad", "note": "No such level was found in or near the gap."}, {"member": "Pd_ad", "note": "No such level was found in or near the gap."}, {"member": "In_ad", "note": "No such level was found in or near the gap."}, {"member": "Sb_ad", "note": "No such level was found in or near the gap."}, {"member": "Hf_ad", "note": "No such level was found in or near the gap."}, {"member": "W_ad", "note": "HSE06's gap is 1.79 eV. At the charge 0 the same atoms were 1.9 eV lower as another defect, in HSE06, which isn't counted. At the charge -1 the same atoms were 0.2 eV lower as another defect, in HSE06, which isn't counted.", "HSE06": 0.58, "screened hybrid": 0.6, "r²SCAN+rVV10": 0.58, "rev-vdW-DF2": 0.58}, {"member": "Pt_ad", "note": "No such level was found in or near the gap."}, {"member": "Au_ad", "note": "HSE06's gap is 1.79 eV.", "HSE06": 0.85, "screened hybrid": 0.8, "r²SCAN+rVV10": 0.71}, {"member": "Bi_ad", "note": "No such level was found in or near the gap."}]}]}